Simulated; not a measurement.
{"film": "amorphous GeSe₂", "guest": "Sr", "method": "Plane-wave PAW DFT in our DFT code, at Γ, in fixed periodic cells with one added atom of the guest. Many starts were proposed by a learned potential, and r²SCAN found every structure here, with a cutoff of 330 eV, coarse grids and a held total spin. Energies are single points at those structures, with a free spin and the program's search for lower electronic states, in r²SCAN, r²SCAN+rVV10 and PBEsol at 570 eV, and in HSE06 and DD-PBE0 at 510 eV. (The cutoffs are smooth, and the program's warnings quote their upper ends, 10% higher.) Another method may prefer another site, spin or path than r²SCAN's. DD-PBE0 is PBE0 with 1/ε∞ of exact exchange, here 0.18. A full shell with a wide gap was tested for a magnetic state only in r²SCAN. There is no spin–orbit coupling, and no thermal or zero-point term. A cell's highest filled and lowest empty Kohn–Sham levels are given where they lie at the guest, shifted for its images, which can put them outside the gap.", "cells": "The film is modelled by 6 periodic cells, with no surface, which were chosen from 10 for a low energy and a wide gap. First a learned NEP potential quenched them from the melt at a median rate of about 0.5 K/ps under 0.3 GPa, and the learned PET-MAD-S 1.6 annealed those. r²SCAN, in an earlier build of our DFT code, then aged each by keeping whichever of over 100 local disturbances lowered it, and r²SCAN+rVV10 relaxed it to zero stress. This record uses 3 of them. ", "check_against_measurements": "We found no measured energy of solution or charge level to check these against. In As₂Se₃, cells with Cu, Ag or Au are stablest at −1 at mid-gap, while tracers of all three drift as about +1 in the real glass. In HSE06, +1 lies under 0.1 eV higher (4% of the gap or less). The guest's Bader charge is nearly the same at both, so the glass holds the two further electrons. Ten ions' bonds in silica, two silicate glasses and As₂Se₃ were a mean of 3.7% from those in X-ray absorption, and mostly too long, which missed our mark of 3%. The measured ions have compensating charges nearby, which these lack, and six are in a glass of another composition.", "known_errors": "Cells scatter by a median 0.14 eV, and in 10 trials another seed's first search moved the stablest energy by a mean of 0.15 eV (each about 6% of a typical one), and at worst by 0.65 eV. In cells four times as large, 9 energies at charge +1 moved by a mean of 0.02 eV (about 1%), 16 at +2 by 0.10 eV (2%), and 10 at higher charges by 0.25 eV (5%), and at worst by 0.53 eV. About a tenth of charged sites have a potential that is centred away from the guest, and can be further off. VASP's r²SCAN, at the same structures, differed from 21 energies of solution by a mean of 0.04 eV (1.5%). A search twice as hard found a site over 0.1 eV lower for 16 of 81 charges, and ended that much higher for 3. Real films have rarer and deeper sites, and other defects, than a few small cells do, and their density may differ.", "film_alone": {"atoms_in_a_cell": {"Ge": 34, "Se": 68}, "density_g_per_cm3": 4.15, "r²SCAN_permittivity_at_Γ_as_a_median_of_three_cells": {"static": 7.86, "optical": 5.7}, "flaws_summed_over_these_cells": {"Ge with 2 bonds": 5, "Ge with 3 bonds": 3, "Se with 3 bonds": 4, "Se with 1 bonds": 1}}, "definitions": "An energy of solution is that of moving one atom from its own crystal (fcc Sr, relaxed in each semilocal method on a dense mesh), or from the vacuum, to the lowest site found in a cell. Any electrons go to or from the middle of that method's gap. A real contact sets another Fermi level, and each eV higher adds the charge × 1 eV, so a negative energy needn't mean that the metal dissolves. A charge is the whole cell's, and needn't be the guest's oxidation state. Its images are corrected by Kumagai and Oba's scheme. Charges from 0 to +2 were tried. A learned potential relaxed over 100 starts in a cell, in its voids and its bonds, and at each charge r²SCAN relaxed the lowest few and some others. The guest replaces no atom, so a slow reaction with the film could end lower. A charge has values only if r²SCAN leaves no loose electron, hole or spin in the film in at least half of the cells, though the film's own bonds may take up or give a pair of electrons. A level under 0 or over the gap lies in a band. Two of the film's atoms count as bonded up to 0.33 Å over their covalent radii's sum, unless both are Si, Ge, B or P and they share two or more N, O or C neighbours. A bond is listed as broken or made only if their distance also changes by over 0.5 Å, and a metal's contacts with metals, Si or Ge aren't listed.", "stablest_charge_at_mid-gap": {"r²SCAN": "0", "r²SCAN+rVV10": "0", "PBEsol": "0", "HSE06": "0", "DD-PBE0": "0"}, "its_mean_energy_of_solution_eV": {"from_its_crystal": {"r²SCAN": -4.31, "r²SCAN+rVV10": -4.51, "PBEsol": -4.05}, "from_the_free_atom": {"r²SCAN": -6.14, "r²SCAN+rVV10": -6.49, "PBEsol": -5.86, "HSE06": -5.61, "DD-PBE0": -5.57}}, "methods_agree_on": {"the_stablest_charge": true, "the_sign_from_its_crystal": true, "the_sign_from_the_free_atom": true}, "by_charge": {"0": {"mean_from_its_crystal_eV": {"r²SCAN": -4.31, "r²SCAN+rVV10": -4.51, "PBEsol": -4.05}, "mean_from_the_free_atom_eV": {"r²SCAN": -6.14, "r²SCAN+rVV10": -6.49, "PBEsol": -5.86, "HSE06": -5.61, "DD-PBE0": -5.57}, "r²SCAN_lowest_sites": {"cell 1": {"from_its_crystal_eV": -4.65, "film's_bonds_changed": {"broken": {"Ge–Se": 2, "Se–Se": 1}, "made": {"Ge–Se": 1, "Se–Se": 1}}, "neighbours_Å": "Se 3.02, Se 3.02, Se 3.03, Se 3.13, Se 3.15, Se 3.26", "guest's_Bader_charge_e": 1.52, "cell's_moment_μB": 0, "atoms_within_3.6_Å_of_the_guest_xyz": "Se 1.26 2.13 1.72; Se 0.64 -2.94 0.22; Se 2.62 -0.15 -1.52; Se -0.56 -1.66 -2.60; Se -2.44 0.28 1.96; Se -2.28 1.98 -1.23"}, "cell 2": {"from_its_crystal_eV": -4.12, "film's_bonds_changed": {"broken": {"Se–Se": 1}}, "neighbours_Å": "Se 2.98, Se 3.12, Se 3.19, Se 3.34, Se 3.42, Se 3.46, Se 3.52, Se 3.64", "guest's_Bader_charge_e": 1.55, "cell's_moment_μB": 0, "atoms_within_3.6_Å_of_the_guest_xyz": "Se 2.24 -0.21 1.95; Se -1.38 -1.60 2.30; Se -0.73 -1.72 -2.58; Se -3.17 1.00 0.35; Se 1.15 -3.21 -0.25; Se 0.33 3.40 0.57; Se 2.54 1.41 -1.99"}, "cell 3": {"from_its_crystal_eV": -4.16, "film's_bonds_changed": {"broken": {"Ge–Se": 2}, "made": {"Ge–Se": 1}}, "neighbours_Å": "Se 3.10, Se 3.15, Se 3.16, Se 3.17, Se 3.19, Se 3.33", "guest's_Bader_charge_e": 1.56, "cell's_moment_μB": 0, "atoms_within_3.6_Å_of_the_guest_xyz": "Se -0.66 -2.63 1.50; Se 1.55 -1.37 -2.37; Se -3.09 -0.65 0.11; Se -1.19 2.20 -1.95; Se 3.16 0.47 0.15; Se 0.65 3.20 0.68"}}}, "+2": {"mean_from_its_crystal_eV": {"r²SCAN": -3.13, "r²SCAN+rVV10": -3.32, "PBEsol": -2.96}, "mean_from_the_free_atom_eV": {"r²SCAN": -4.96, "r²SCAN+rVV10": -5.3, "PBEsol": -4.77, "HSE06": -4.54, "DD-PBE0": -4.48}, "r²SCAN_lowest_sites": {"cell 1": {"from_its_crystal_eV": -3.11, "charge_correction_in_that_eV": 0.69, "film's_bonds_changed": "none", "neighbours_Å": "Se 3.03, Se 3.07, Se 3.11, Se 3.16, Se 3.17, Se 3.35, Ge 3.62", "guest's_Bader_charge_e": 1.54, "cell's_moment_μB": 0, "atoms_within_3.6_Å_of_the_guest_xyz": "Se 1.22 1.57 2.29; Se 2.75 -0.70 -1.19; Se -0.58 -1.97 -2.34; Se -2.56 1.65 -0.85; Se 0.44 -3.07 0.66; Se -2.42 -0.17 2.30"}, "cell 2": {"from_its_crystal_eV": -2.97, "charge_correction_in_that_eV": 0.78, "film's_bonds_changed": "none", "neighbours_Å": "Se 3.13, Se 3.18, Se 3.30, Se 3.34, Se 3.36, Se 3.62", "guest's_Bader_charge_e": 1.61, "cell's_moment_μB": 0, "atoms_within_3.6_Å_of_the_guest_xyz": "Se 2.78 1.09 0.94; Se -0.09 3.18 0.16; Se 0.51 -1.55 2.87; Se 0.27 -0.21 -3.32; Se 2.15 -2.38 -1.01"}, "cell 3": {"from_its_crystal_eV": -3.32, "charge_correction_in_that_eV": 0.77, "film's_bonds_changed": {"broken": {"Ge–Se": 1}, "made": {"Ge–Se": 1}}, "neighbours_Å": "Se 3.06, Se 3.28, Se 3.30, Se 3.31, Se 3.34, Ge 3.39, Se 3.59, Se 3.70", "guest's_Bader_charge_e": 1.58, "cell's_moment_μB": 0, "highest_filled_level": {"share_on_the_guest": 0.01}, "atoms_within_3.6_Å_of_the_guest_xyz": "Se -2.21 0.64 -2.02; Se 1.28 -1.07 2.83; Se 3.28 0.00 -0.35; Se 0.94 -1.22 -2.94; Se 1.24 2.28 -2.10; Ge -0.33 0.81 -3.27; Se -0.98 -3.43 -0.34"}}}}, "charges_with_no_value": {"+1": "In r²SCAN much of the spin lies in the film, away from the guest, in most or all of the cells."}, "doubts": ["Some of these results are doubtful; see the notes after them."], "notes_on_the_results": {"doubts": ["No lower charge than the stablest was tried.", "At charge 0 in cell 1, the guest binds to or undoes a flaw of the cell's own (Ge with 2 bonds, Se with 3 bonds), which may hold some of the charge, and may be rarer in a real film.", "At charge 0 in cell 2, the guest binds to or undoes a flaw of the cell's own (Ge with 2 bonds), which may hold some of the charge, and may be rarer in a real film.", "At charge 0 in cell 3, the guest binds to or undoes a flaw of the cell's own (Se with 3 bonds), which may hold some of the charge, and may be rarer in a real film.", "At charge +2 in cell 1, the guest binds to or undoes a flaw of the cell's own (Ge with 2 bonds, Se with 3 bonds), which may hold some of the charge, and may be rarer in a real film.", "At charge +2 in cell 1, the film ends 0.15 eV lower in r²SCAN once the guest is taken out again, and that gain isn't counted.", "At charge +2 in cell 3, the guest binds to or undoes a flaw of the cell's own (Se with 1 bonds), which may hold some of the charge, and may be rarer in a real film."]}, "run_times": ["the guest's starting places, by geometry alone, 3 runs: 7 to 9 s each on 4 vCPUs (AMD EPYC 9755).", "relaxations with a learned potential, and not DFT, 18 runs (103 atoms): 3 to 18 s each on one shared H100.", "relaxations at each charge, in r²SCAN at the searches' cutoff, in our DFT code, 3 runs (103 atoms): 66 to 80 s each on one H100.", "single points in r²SCAN, then r²SCAN+rVV10, then PBEsol, with the search for lower states, in our DFT code, 9 runs (102 to 103 atoms): 239 to 571 s each on 8 vCPUs (AMD EPYC, AMD EPYC 9755).", "single points in HSE06, then DD-PBE0, with the search for lower states, in our DFT code, 3 runs (102 atoms): 45 to 49 s each on one H200.", "relaxations at each charge, in r²SCAN at the searches' cutoff, in our DFT code, 2 runs (103 atoms): 90 to 139 s each on 4 vCPUs (AMD EPYC 9755).", "single points in HSE06, then DD-PBE0, with the search for lower states, in our DFT code, 6 runs (103 atoms): 49 to 61 s each on one H100.", "relaxations of the film with the guest taken out, in r²SCAN at the searches' cutoff, in our DFT code, 3 runs (102 atoms): 445 to 767 s each on 4 vCPUs (AMD EPYC 9755).", "single points in r²SCAN, with the search for lower states, in our DFT code, 2 runs (102 atoms): 336 to 368 s each on 8 vCPUs (AMD EPYC 9755).", "the free atom in r²SCAN, in our DFT code (1 atoms): 42 s on 8 vCPUs (AMD EPYC).", "the free atom in r²SCAN+rVV10, in our DFT code (1 atoms): 44 s on 8 vCPUs (AMD EPYC).", "the free atom in PBEsol, in our DFT code (1 atoms): 8 s on 8 vCPUs (AMD EPYC).", "the free atom in HSE06, in our DFT code (1 atoms): 36 s on 8 vCPUs (AMD EPYC).", "the free atom in DD-PBE0, in our DFT code (1 atoms): 36 s on 8 vCPUs (AMD EPYC 9755).", "the guest's own crystal, relaxed in r²SCAN, in our DFT code (1 atoms): 41 s on 8 vCPUs (AMD EPYC).", "the guest's own crystal, relaxed in r²SCAN+rVV10, in our DFT code (1 atoms): 44 s on 8 vCPUs (AMD EPYC).", "the guest's own crystal, relaxed in PBEsol, in our DFT code (1 atoms): 12 s on 8 vCPUs (AMD EPYC)."]}